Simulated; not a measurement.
{"material": "amorphous SiO₂/largely crystalline HfO₂ with an oxide layer of 50% B and 50% Ce", "family": "dipole layers between amorphous silica and largely crystalline hafnia", "design": {"dopant": "B", "codopant": "Ce", "share": 50}, "added_cations_1e14_per_cm2": {"B": 3.63, "Ce": 3.63}, "method": "Learned potentials made this structure. NEP89 quenched the two films, and PET-MAD relaxed them, and then, with every mass set to 25 u, melted the middle of the stack at 5000 K, held it at 3200 K for 4.5 ps, cooled it to 1400 K in 9 ps and then to 100 K, and relaxed it. r²SCAN at 500 eV (PAW, Γ point, dipole correction) then relaxed it for up to 12 steps, towards 0.12 eV/Å. Atoms tagged 0 stayed where the potentials put them, and those tagged 2 moved as one body. The undoped stacks' and crystalline oxides' values were calculated beforehand in the DFT code, with the same PAW files. A threshold shift is the vacuum step of a blank, which is the same stack with a layer of HfO₂, less this stack's.", "check_against_measurements": "This method missed its check: for six elements, differences between mean shifts were 0.32 V off, where 0.25 was allowed and predicting no change gives 0.44. That supports a large change's direction, and not its size. The other quantities are unchecked. No measured shift was compared for B. No measured shift was compared for Ce.", "limits": "There is no silicon channel, gate metal or fixed charge, and the layer was put at the interface by hand. The potentials have no explicit long-range electrostatics. PET-MAD's energies favour large dipoles more than r²SCAN's do, so it probably exaggerates differences between layers. The slab's free faces can set its gap. The melt's height is fixed by an assumed volume for each oxide, which the added thickness mostly repeats.", "note": "This is one small glass. Its step scatters from glass to glass by 0.6 to 1.2 V, depending on the layer, so only the mean of many is a prediction. A state's shares are as the DFT code divides it among the atoms, and another division would give other shares.", "zero_of_the_shifts": "The blank only adds HfO₂ to HfO₂, which should shift nothing, yet its vacuum step lies 0.26 ± 0.05 V from that of the stack with no layer, for an unknown cause. So the zero of these shifts is unsure by about that much, and those from the blank were mostly more negative than the measured ones.", "threshold_shift_of_all_cells_V": {"mean": -0.518, "standard_error": 0.064, "cells": 124, "mean_from_the_stack_with_no_layer": -0.257}, "r2SCAN": {"vacuum_step_hafnia_less_silica_eV": -1.417, "slab_gap_eV": 1.529, "highest_filled_state_shares": {"O": 0.96, "Si": 0.0, "Hf": 0.04, "B": 0.0, "Ce": 0.0}, "lowest_empty_state_shares": {"O": 0.04, "Si": 0.0, "Hf": 0.0, "B": 0.0, "Ce": 0.96}, "threshold_shift_V": -0.407, "largest_force_left_eV_per_angstrom": 0.059, "dopants": {"B": {"effective_coordination_number": 2.97, "oxygen_bond_angstrom": 1.368, "share_of_its_oxygens_on_Si": 0.17, "share_of_its_oxygens_on_Hf": 0.75}, "Ce": {"effective_coordination_number": 5.25, "oxygen_bond_angstrom": 2.247, "share_of_its_oxygens_on_Si": 0.11, "share_of_its_oxygens_on_Hf": 0.84}}, "Si_O_Si_bridges": 45, "oxygens_on_one_Si": 6, "O_O_bonds": 0}, "structure_from_the_learned_potentials": {"cell_angstrom": [10.5, 10.5, 29.0], "elements": "O Si O O O O O O Si Si O O O Si O O O Si O O Si O O O Si Si O Si Si Si Si O O O O O O Si Si O Si O Si O O O O O Si Si O O O Si O O O Si O O Si O Si O O Si Si O O O O O Hf O O O Hf O O O O O O O O O Hf O Hf O O O O O O O Hf O O O O O Hf O Hf O O O Hf O Hf Hf Hf O O O Hf O Hf Hf O O O Hf Hf O Hf O Hf O O Hf O O O Hf O Hf Hf Hf O Hf O O O O O O B O O O Ce Ce B Ce O O B O O Ce O O B O", "tags": "1100001100011111010100011011000110001000100101011100010010010101011010002121112222112222121221221112211112122222121211112112212221221111121221111111111111111111111111", "positions_angstrom": [[9.021, 3.138, 11.823], [0.757, 1.166, 9.206], [7.84, 9.416, 5.627], [8.157, 5.403, 7.416], [1.144, 0.239, 5.874], [3.814, 4.537, 5.614], [6.882, 8.732, 10.234], [6.903, 0.896, 9.592], [5.002, 1.686, 6.149], [2.759, 5.348, 6.577], [5.724, 2.92, 5.404], [5.154, 1.442, 12.253], [4.754, 10.163, 10.216], [4.693, 10.431, 11.837], [7.341, 5.056, 11.358], [5.768, 6.975, 12.07], [7.448, 3.324, 8.925], [8.904, 4.713, 11.386], [1.737, 1.59, 7.996], [2.663, 1.779, 14.646], [8.158, 5.497, 5.789], [0.932, 2.723, 5.676], [3.029, 6.828, 5.996], [9.337, 4.911, 9.812], [0.264, 9.812, 11.153], [9.995, 9.21, 8.679], [9.983, 8.721, 10.217], [10.168, 2.032, 11.635], [6.322, 9.556, 6.193], [4.019, 7.942, 6.611], [8.679, 4.283, 8.467], [5.203, 5.65, 9.966], [1.021, 9.061, 12.344], [1.177, 5.092, 6.476], [6.14, 9.698, 7.811], [0.122, 8.522, 5.631], [9.7, 0.464, 11.634], [4.744, 5.787, 8.473], [5.435, 4.437, 5.858], [9.903, 0.354, 8.729], [5.829, 5.488, 11.444], [5.652, 0.36, 5.533], [0.051, 3.935, 6.254], [2.689, 7.998, 17.947], [9.838, 3.474, 7.648], [5.082, 2.832, 10.089], [8.956, 8.503, 7.667], [1.406, 0.081, 10.25], [2.128, 2.65, 13.368], [6.221, 2.274, 9.058], [4.578, 7.365, 8.048], [5.369, 8.294, 5.779], [9.338, 4.465, 5.3], [6.688, 8.315, 11.814], [8.583, 6.984, 5.389], [2.973, 9.179, 6.52], [0.333, 2.391, 10.176], [1.333, 9.26, 6.478], [5.412, 1.902, 7.695], [3.023, 2.789, 12.015], [9.041, 8.372, 6.045], [0.46, 10.396, 16.152], [1.845, 1.586, 6.376], [8.095, 8.14, 12.53], [5.596, 4.886, 7.42], [4.601, 2.854, 11.65], [6.172, 9.949, 9.411], [3.397, 1.702, 5.967], [0.705, 2.071, 12.869], [3.217, 5.222, 8.16], [0.969, 8.95, 8.034], [6.674, 5.241, 5.159], [6.568, 7.78, 23.414], [2.989, 4.697, 17.708], [0.024, 6.042, 23.788], [4.25, 8.019, 15.502], [2.917, 0.593, 19.487], [8.836, 2.524, 20.023], [2.466, 9.538, 23.835], [5.271, 9.529, 23.784], [2.785, 4.283, 22.011], [0.065, 4.294, 21.824], [7.106, 9.511, 19.89], [0.339, 4.049, 18.373], [2.467, 6.032, 23.829], [8.04, 0.784, 22.023], [6.566, 0.781, 23.411], [7.712, 9.534, 23.841], [7.309, 4.585, 19.889], [0.071, 0.785, 21.828], [5.272, 5.396, 16.416], [0.016, 2.545, 23.778], [2.79, 0.783, 22.02], [3.205, 10.093, 12.323], [5.321, 7.775, 21.826], [8.043, 7.788, 22.03], [3.731, 6.644, 16.922], [5.143, 0.909, 18.993], [3.964, 9.238, 20.163], [5.314, 4.28, 21.818], [2.46, 2.537, 23.83], [3.918, 2.541, 20.125], [5.761, 8.114, 19.748], [7.969, 4.838, 17.932], [9.271, 9.426, 16.868], [0.073, 7.799, 21.835], [9.324, 0.369, 18.444], [8.037, 4.289, 22.018], [3.905, 6.032, 22.301], [7.708, 2.534, 23.829], [9.155, 6.038, 22.314], [1.317, 4.286, 23.408], [6.967, 4.596, 16.116], [5.32, 0.776, 21.823], [1.458, 9.781, 19.768], [5.27, 6.025, 23.78], [7.016, 1.276, 15.742], [7.642, 6.023, 14.943], [2.128, 7.939, 19.809], [9.0, 6.995, 13.862], [5.266, 2.533, 23.777], [8.343, 8.581, 15.265], [5.43, 7.785, 17.81], [1.323, 7.788, 23.418], [1.317, 0.787, 23.412], [3.446, 6.181, 20.21], [3.906, 9.533, 22.306], [7.712, 6.031, 23.839], [9.15, 2.538, 22.304], [0.952, 6.338, 19.414], [0.022, 9.546, 23.799], [3.901, 2.534, 22.3], [5.403, 0.049, 15.446], [9.539, 7.792, 17.858], [1.494, 2.103, 19.72], [7.357, 0.835, 19.026], [6.286, 6.179, 19.895], [6.563, 4.282, 23.406], [10.309, 2.11, 18.76], [9.159, 9.538, 22.318], [2.791, 7.786, 22.023], [9.782, 5.901, 18.319], [7.224, 2.161, 17.437], [8.983, 0.881, 15.431], [2.803, 0.863, 17.558], [6.745, 3.042, 14.951], [6.336, 2.712, 19.811], [5.067, 4.3, 12.243], [0.796, 6.468, 15.558], [2.139, 6.22, 15.711], [10.497, 5.563, 16.28], [7.306, 10.029, 17.201], [6.236, 8.415, 15.824], [2.149, 4.466, 19.698], [10.242, 1.053, 15.951], [1.684, 3.869, 16.153], [2.253, 9.216, 14.287], [5.807, 9.476, 12.551], [5.139, 2.104, 19.638], [0.243, 7.366, 14.741], [8.959, 5.735, 20.179], [3.108, 10.322, 15.782], [0.106, 2.227, 16.58], [9.595, 5.651, 12.482], [2.182, 9.44, 12.975], [1.841, 4.081, 14.087]]}, "structure_after_r2SCAN": {"cell_angstrom": [10.5, 10.5, 29.0], "elements": "O Si O O O O O O Si Si O O O Si O O O Si O O Si O O O Si Si O Si Si Si Si O O O O O O Si Si O Si O Si O O O O O Si Si O O O Si O O O Si O O Si O Si O O Si Si O O O O O Hf O O O Hf O O O O O O O O O Hf O Hf O O O O O O O Hf O O O O O Hf O Hf O O O Hf O Hf Hf Hf O O O Hf O Hf Hf O O O Hf Hf O Hf O Hf O O Hf O O O Hf O Hf Hf Hf O Hf O O O O O O B O O O Ce Ce B Ce O O B O O Ce O O B O", "tags": "1100001100011111010100011011000110001000100101011100010010010101011010002121112222112222121221221112211112122222121211112112212221221111121221111111111111111111111111", "positions_angstrom": [[9.145, 3.312, 11.887], [0.739, 1.197, 9.196], [7.84, 9.416, 5.627], [8.157, 5.403, 7.416], [1.144, 0.239, 5.874], [3.814, 4.537, 5.614], [6.894, 8.771, 10.3], [6.902, 0.902, 9.601], [5.002, 1.686, 6.149], [2.759, 5.348, 6.577], [5.724, 2.92, 5.404], [5.074, 1.493, 12.179], [4.728, 10.175, 10.146], [4.629, 10.485, 11.749], [7.425, 5.198, 11.41], [5.715, 7.011, 12.06], [7.448, 3.324, 8.925], [8.987, 4.858, 11.358], [1.737, 1.59, 7.996], [2.948, 2.059, 14.477], [8.158, 5.497, 5.789], [0.932, 2.723, 5.676], [3.029, 6.828, 5.996], [9.349, 4.951, 9.771], [0.232, 9.916, 11.179], [9.995, 9.21, 8.679], [9.981, 8.787, 10.252], [10.218, 2.143, 11.636], [6.322, 9.556, 6.193], [4.019, 7.942, 6.611], [8.679, 4.283, 8.467], [5.27, 5.65, 9.946], [0.942, 9.224, 12.453], [1.177, 5.092, 6.476], [6.14, 9.698, 7.811], [0.122, 8.522, 5.631], [9.682, 0.59, 11.649], [4.744, 5.787, 8.473], [5.435, 4.437, 5.858], [9.903, 0.354, 8.729], [5.883, 5.534, 11.435], [5.652, 0.36, 5.533], [0.051, 3.935, 6.254], [3.333, 8.211, 17.81], [9.838, 3.474, 7.648], [5.084, 2.877, 10.026], [8.956, 8.503, 7.667], [1.385, 0.135, 10.265], [2.193, 2.849, 13.256], [6.228, 2.276, 9.039], [4.578, 7.365, 8.048], [5.369, 8.294, 5.779], [9.338, 4.465, 5.3], [6.626, 8.357, 11.878], [8.583, 6.984, 5.389], [2.973, 9.179, 6.52], [0.323, 2.443, 10.143], [1.333, 9.26, 6.478], [5.412, 1.902, 7.695], [3.018, 2.995, 11.863], [9.041, 8.372, 6.045], [0.999, 10.742, 16.041], [1.845, 1.586, 6.376], [7.929, 8.232, 12.799], [5.596, 4.886, 7.42], [4.605, 2.929, 11.57], [6.182, 9.951, 9.411], [3.397, 1.702, 5.967], [0.818, 2.126, 12.823], [3.217, 5.222, 8.16], [0.969, 8.95, 8.034], [6.674, 5.241, 5.159], [7.359, 8.161, 23.263], [3.631, 5.031, 17.547], [0.815, 6.423, 23.636], [4.783, 8.442, 15.345], [3.612, 0.936, 19.292], [9.581, 2.973, 19.924], [3.257, 9.919, 23.683], [6.062, 9.91, 23.632], [3.576, 4.664, 21.859], [0.856, 4.675, 21.673], [7.713, 9.87, 19.628], [1.041, 4.369, 18.274], [3.258, 6.413, 23.677], [8.832, 1.165, 21.872], [7.358, 1.162, 23.259], [8.504, 9.915, 23.689], [8.037, 4.931, 19.806], [0.862, 1.166, 21.676], [5.951, 5.721, 16.271], [0.808, 2.926, 23.627], [3.581, 1.164, 21.868], [3.126, 10.195, 12.214], [6.112, 8.156, 21.674], [8.834, 8.169, 21.878], [4.386, 6.95, 16.708], [5.766, 1.304, 18.774], [4.667, 9.592, 19.987], [6.105, 4.661, 21.667], [3.252, 2.918, 23.678], [4.638, 2.942, 19.983], [6.407, 8.426, 19.527], [8.698, 5.137, 17.858], [9.854, 9.754, 16.767], [0.864, 8.18, 21.683], [9.904, 0.756, 18.295], [8.828, 4.67, 21.866], [4.696, 6.413, 22.15], [8.499, 2.915, 23.678], [9.946, 6.419, 22.162], [2.108, 4.667, 23.256], [7.594, 4.753, 16.1], [6.111, 1.157, 21.672], [2.164, 10.125, 19.566], [6.061, 6.406, 23.628], [7.591, 1.649, 15.473], [8.501, 6.099, 14.987], [2.816, 8.272, 19.694], [9.464, 7.213, 13.74], [6.057, 2.914, 23.625], [8.986, 8.819, 15.191], [6.093, 8.149, 17.563], [2.114, 8.169, 23.266], [2.108, 1.168, 23.261], [4.181, 6.559, 20.056], [4.697, 9.914, 22.155], [8.504, 6.412, 23.687], [9.941, 2.919, 22.153], [1.645, 6.662, 19.334], [0.814, 9.927, 23.647], [4.692, 2.915, 22.148], [5.968, 0.411, 15.206], [10.195, 8.146, 17.758], [2.229, 2.446, 19.528], [7.939, 1.165, 18.76], [6.994, 6.526, 19.706], [7.354, 4.663, 23.255], [10.985, 2.452, 18.667], [9.95, 9.919, 22.167], [3.582, 8.166, 21.871], [10.476, 6.245, 18.207], [7.756, 2.62, 17.146], [9.569, 1.269, 15.24], [3.449, 1.099, 17.341], [7.281, 3.385, 14.698], [7.045, 3.052, 19.601], [5.165, 4.311, 12.22], [1.512, 6.654, 15.307], [2.881, 6.433, 15.379], [11.33, 5.901, 16.275], [7.885, 10.444, 16.968], [6.811, 8.844, 15.54], [2.859, 4.82, 19.58], [10.795, 1.408, 15.828], [2.294, 4.142, 16.045], [2.451, 9.375, 14.281], [5.694, 9.533, 12.522], [5.822, 2.49, 19.451], [0.832, 7.335, 14.399], [9.669, 6.127, 20.06], [3.602, 10.601, 15.52], [0.67, 2.561, 16.491], [9.779, 5.903, 12.269], [2.179, 9.564, 12.988], [1.85, 4.26, 13.988]]}, "run_times": ["melt and quench of 2 cells with the learned potential PET-MAD, 64 runs (166 atoms): 3,548 to 6,232 s each on 4 vCPUs (AMD EPYC, Intel Xeon).", "r²SCAN relaxation, 127 runs (166 atoms): 503 to 9,206 s each on 16 vCPUs (AMD EPYC, Intel Xeon).", "HSE06 single point, 4 runs (166 atoms): 653 to 1,732 s each on 16 vCPUs (AMD EPYC, Intel Xeon)."]}